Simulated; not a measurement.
{"formula": "SnCl2", "space_group": "Pnma", "property": "relaxed structure and ground state", "method": {"name": "RPBE", "program": "dft", "in_general": "The crystal is relaxed with density functional theory in a plane-wave PAW code, using RPBE, a GGA functional, with spin. DFT starts from a learned potential's guess (PET-MAD or PET-OMat) where that lies near the starting structure, and from the starting structure too where the guess goes far. A few collinear magnetic orders are tried wherever a moment survives, and the relaxation keeps the starting symmetry unless such an order lowers it. All this is at 0 K, for perfectly ordered crystals, without zero-point energy, spin–orbit coupling, a Hubbard U or long-range dispersion forces."}, "caution": "Some of these results are doubtful; see the notes after them.", "values": {"volume_Å3_per_atom": 41.58, "density_g_per_cm3": 2.52, "formation_energy_eV_per_atom": -1.013, "band_gap_eV": 3.14, "least_direct_gap_eV": 3.16, "magnetic_order": "none"}, "structure": {"cell": {"a": 10.609, "b": 4.283, "c": 10.981}, "sites": [["Sn", "4c", 0.1741, 0.25, 0.0509], ["Cl", "4c", 0.0268, 0.25, 0.8633], ["Cl", "4c", 0.1987, 0.25, 0.4533]], "relaxed_in": "RPBE", "starting_structure": "a measured one from the Crystallography Open Database", "before_relaxation": {"space_group": "Pnma", "cell": {"a": 7.793, "b": 4.43, "c": 9.207}, "sites": [["Sn", "4c", 0.231, 0.25, 0.074], ["Cl", "4c", 0.022, 0.25, 0.845], ["Cl", "4c", 0.144, 0.25, 0.425]]}}, "measured": ["Measured at an unlisted temperature: a = 7.793 Å, b = 4.430 Å and c = 9.207 Å (Acta Crystallographica 14, 1002, 1961; COD 2310517). The relaxed volume is 57.0% larger. In the measured cell, the relaxed fractional coordinates put every atom within 0.50 Å of its measured place."], "notes_on_the_results": {"notes": ["Relaxed SnCl₂: space group Pnma, 12 atoms in the primitive cell, 41.58 Å³ per atom, 2.52 g/cm³", "Neighbours: Sn has 5 Cl (1 at 2.59, 2 at 2.75 and 2 at 3.17 Å). Cl1 has 3 Sn (1 at 2.59 and 2 at 3.17 Å). Cl2 has 2 Sn at 2.75 Å (102° apart).", "The strongest bonds, judged by their lengths, form chains, and the shortest contact between those is Sn–Cl at 3.17 Å.", "DFT ends in this structure from a learned potential's guess, which lay near the starting structure.", "Formation energy: −1.013 eV per atom, from grey Sn (space group Fd-3m) and Cl₂ molecules.", "Magnetism: no moments survive from a start with parallel spins.", "Band gap (RPBE): 3.14 eV, indirect, from a point near k = (0, 0.17, 0) to Γ. At their nearest, the two edges' k-points lie 0.24 Å⁻¹ apart. The least direct gap is 3.16 eV, at Γ. Here k is in the reciprocal axes of the conventional cell."], "on_the_method": {"caveats": ["Its layers, chains or molecules are all but unbound in this functional, so its volume probably depends on where the relaxation stopped."]}}, "run_times": {"this_calculation": ["RPBE single point (12 atoms, 36 k-points, spin-polarised): 8 s on 4 vCPUs (AMD EPYC).", "RPBE relaxation, unconverged (12 atoms, 36 k-points, 30 steps): 2.1 min on 4 vCPUs (AMD EPYC).", "RPBE relaxation (12 atoms, 24 k-points, 2 steps): 18 s on 4 vCPUs (AMD EPYC).", "RPBE relaxation (12 atoms, 84 k-points, 2 steps): 10 s on 16 vCPUs (Intel Xeon).", "RPBE single point with band energies, 2 runs (12 atoms, 24 k-points): 7 s (bands at 11 k-points) and 23 s (bands at 59 k-points) on 4 vCPUs (AMD EPYC).", "Together these used 15 vCPU-minutes."]}}